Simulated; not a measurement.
{"formula": "La3PtAl3Ge2", "space_group": "P-62m", "property": "electric field gradients and quadrupole couplings", "method": {"name": "r²SCAN", "program": "dft", "known_error": "These runs use's own PAW data, which differ from the ground state's."}, "notes": ["The gradients are for atoms at rest. Vzz is the tensor's principal value of largest size. A coupling is the size of eQVzz/h, for the isotope's tabulated quadrupole moment Q (Stone, IAEA, INDC(NDS)-0833, 2021).", "Spin–orbit coupling is left out, which can move the gradients at and beside Pt. In our tests it moved some heavy elements' by next to nothing, and Bi's in Bi₂Se₃ by over half.", "We haven't compared a gradient at Pt with measurement, so the known error doesn't cover it."], "caution": "Some of these results are doubtful; see the notes after them.", "structure": {"cell": {"a": 7.339, "c": 4.389}, "sites": [["La", "3f", 0.4136, 0, 0], ["Pt", "1a", 0, 0, 0], ["Al", "3g", 0.7812, 0, 0.5], ["Ge", "2d", "1/3", "2/3", 0.5]], "relaxed_in": "r²SCAN", "starting_structure": "a calculated one from the Alexandria database"}, "values": {"sites": {"La": {"Vzz_1e21_V_per_m2": 3.94, "asymmetry": 0.59, "isotope": "139La", "quadrupole_coupling_size_MHz": 19.6, "highest_NQR_line_MHz": 4.06}, "Pt": {"Vzz_1e21_V_per_m2": -0.69, "asymmetry": 0.0, "Vzz_axis": "along c"}, "Al": {"Vzz_1e21_V_per_m2": -1.92, "asymmetry": 0.14, "isotope": "27Al", "quadrupole_coupling_size_MHz": 6.82, "highest_NQR_line_MHz": 2.04}, "Ge": {"Vzz_1e21_V_per_m2": -15.3, "asymmetry": 0.0, "isotope": "73Ge", "quadrupole_coupling_size_MHz": 72.5, "highest_NQR_line_MHz": 12.1}}}, "ground_state": {"method": "r²SCAN", "program": "dft", "energy_above_hull_meV_per_atom": 61, "magnetic_order": "none"}, "notes_on_the_results": {"notes": ["At Pt, a coarser mesh of k-points changes the gradient by 6%.", "By Löwdin's projections in the DFT code, Pt's d orbitals hold 8.91 electrons, and dxy + dx²−y² − (dxz + dyz)/2 − dz² is +0.10, with z along the axis of Vzz. These counts move charge from anions to cations, so they compare only between sites with like neighbours, and to about 0.03 electron. A positive imbalance makes Vzz more positive, but uneven p orbitals, which aren't counted, often outweigh it.", "The gradient at Pt is what is left of large parts that cancel.", "At La, Al and Ge, a coarser mesh of k-points may change the gradient by up to a quarter, or by 0.04 × 10²¹ V/m² where it is small."]}, "run_times": {"this_property": ["r²SCAN single point with electric field gradients (9 atoms, 2,299 k-points): 78 s on 4 vCPUs (Intel Xeon).", "r²SCAN single point with electric field gradients on a coarser k-mesh as a check (9 atoms, 1,215 k-points): 84 s on 4 vCPUs (Intel Xeon).", "r²SCAN single point (9 atoms, 539 k-points): 21 s on 4 vCPUs (AMD EPYC).", "Together these used 12 vCPU-minutes."]}}